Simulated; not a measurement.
{"formula": "FeZrSbO6", "space_group": "P312", "property": "magnetic ordering temperature, exchange couplings and magnons", "method": {"name": "r²SCAN+U (U = 2.5 eV on Fe) fit to collinear orders' energies, with a classical Monte Carlo", "program": "The DFT code and UppASD 6.0.2", "known_error": "On oxides and fluorides with a U it was mostly too low, and came within a quarter of the measured ordering temperature for 7 of 9 in our first test but only 1 of 11 in a second, where it gave 0.1 to 2 times the measured one, and it was far too high for a ferromagnetic iodide."}, "notes": ["These values belong to the calculated collinear order, which may well not be the real one, and another order would have others.", "The couplings are from the energies of collinear orders, with the relaxed crystal held. 18 runs were made, in cells of up to 36 atoms. The k-meshes have 24 to 48 points.", "The model leaves out anisotropy, which can hold a collinear order against a small gain.", "The Curie–Weiss temperature is much rougher than an ordering temperature, and can have the wrong sign where couplings compete.", "A coupling's neighbours are the number of such pairs that an atom of its first site has, on average.", "With the same couplings, quantum spins S would have mean-field and Curie–Weiss temperatures (S + 1)/S times as large as these classical ones.", "With a U the couplings and magnons may still be too strong. Classical spins order too low, which can hide that in the temperature.", "The values leave out spin–orbit coupling.", "The remaining notes are on the crystal's structure and ground state.", "In our tests on oxides, the gap in r²SCAN with a U missed measured ones by 0.5 eV on average, and was about as often too wide as too narrow.", "r²SCAN+U can choose the wrong magnetic order, or give one to a crystal that really has none."], "caution": "Some of these results are doubtful; see the notes after them.", "values": {"neel_temperature_K": null, "mean_field_temperature_K": null, "curie_weiss_temperature_K": -17, "model_keeps_the_order": false, "magnon_bandwidth_meV": null, "mean_spins_with_what_they_induce_μB": {"Fe": 5.0}, "chief_couplings": [{"pair": "Fe–Fe", "distance_Å": 4.59, "neighbours": 2, "spins": "opposed", "J_meV": -0.1}, {"pair": "Fe–Fe", "distance_Å": 5.12, "neighbours": 6, "spins": "parallel", "J_meV": -0.16}, {"pair": "Fe–Fe", "distance_Å": 6.88, "neighbours": 6, "spins": "opposed", "J_meV": -0.54}]}, "structure": {"cell": {"a": 5.119, "c": 4.589}, "sites": [["Fe", "1a", 0, 0, 0], ["Zr", "1d", "1/3", "2/3", 0.5], ["Sb", "1e", "2/3", "1/3", 0], ["O", "6l", 0.3395, 0.011, 0.2357]], "relaxed_in": "r²SCAN+U (U = 2.5 eV on Fe)", "starting_structure": "a calculated one, made by putting other elements into a structure from the Materials Project or the Crystallography Open Database and relaxing it with the learned potential PET-OMat"}, "ground_state": {"method": "r²SCAN+U", "program": "dft", "energy_above_hull_meV_per_atom": 53, "magnetic_order": "antiferromagnetic"}, "notes_on_the_results": {"notes": ["They are fitted to E = −Σ J e·e over pairs of unit vectors, so a positive J favours parallel spins. There are 6 couplings, out to 9.2 Å, which take in those of longer bonds. Of the couplings, 3 are too small to tell from none, and taken as none. The fit misses the energies by 0.02 meV per spin, where those energies span 3.5 meV per spin.", "All of one atom's couplings add up to: Fe +2.50 meV. In such a sum each counts as positive where it favours this order. In the model, parallel spins lie 3.5 meV per spin above this order, with the structure held.", "Cooled in UppASD, the model ends in a spiral or canted state, 0.58 meV per spin below this order. That gain is 31.7% of the cooled state's energy. In that state the Fe–Fe pairs at 4.59 Å that are opposed in this order have a mean cosine of +0.50, and the Fe–Fe pairs at 5.12 Å that are parallel in this order have a mean cosine of −0.50.", "In a classical Monte Carlo (UppASD) the cooled state orders at 11 K, against 14 K in mean field. Since that state isn't the collinear order that was calculated, neither of its temperatures is given as a value."]}, "run_times": {"this_property": ["r²SCAN+U single point, 6 runs (18 atoms, spin-polarised): from 19 s to 34 s (both of those: 48 k-points) on 4 vCPUs (AMD EPYC), summing to 2.6 min.", "r²SCAN+U single point, 12 runs (36 atoms, spin-polarised): from 17 s to 46 s (both of those: 24 k-points) on 16 vCPUs (AMD EPYC), summing to 5.0 min.", "UppASD, classical Heisenberg Monte Carlo temperature scan with the model's ground state (2 spins and 14 couplings per cell, supercells of some thousands of spins): 25 s on 16 vCPUs (AMD EPYC).", "Together these used 97 vCPU-minutes."]}}